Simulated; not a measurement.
{"formula": "SbI3Br2Cl6", "space_group": "P-1", "property": "electric field gradients and quadrupole couplings", "method": {"name": "r²SCAN+rVV10", "program": "dft", "known_error": "In our tests on 74 crystals, 83 quadrupole couplings of various elements lay typically 10% from the measured ones, and within 25% four times in five, though small ones can be far off."}, "notes": ["The gradients are for atoms at rest. Vzz is the tensor's principal value of largest size. A coupling is the size of eQVzz/h, for the isotope's tabulated quadrupole moment Q (Stone, IAEA, INDC(NDS)-0833, 2021). A site's number counts its element's sites in the structure's order.", "Spin–orbit coupling is left out, which can move the gradients at and beside Sb and I. In our tests it moved some heavy elements' by next to nothing, and Bi's in Bi₂Se₃ by over half."], "caution": "Some of these results are doubtful; see the notes after them.", "values": {"sites": {"Sb": {"Vzz_1e21_V_per_m2": 7.62, "asymmetry": 0.85, "isotope": "121Sb", "quadrupole_coupling_size_MHz": 100.0, "highest_NQR_line_MHz": 27.1}, "I1": {"Vzz_1e21_V_per_m2": 156, "asymmetry": 0.09, "isotope": "127I", "quadrupole_coupling_size_MHz": 2599, "highest_NQR_line_MHz": 778}, "I2": {"Vzz_1e21_V_per_m2": 122, "asymmetry": 0.89, "isotope": "127I", "quadrupole_coupling_size_MHz": 2035, "highest_NQR_line_MHz": 548}, "Br": {"Vzz_1e21_V_per_m2": 85.9, "asymmetry": 0.06, "isotope": "79Br", "quadrupole_coupling_size_MHz": 641, "highest_NQR_line_MHz": 321}, "Cl1": {"Vzz_1e21_V_per_m2": 27.0, "asymmetry": 0.03, "Vzz_axis": "towards a neighbouring Sb", "isotope": "35Cl", "quadrupole_coupling_size_MHz": 53.4, "highest_NQR_line_MHz": 26.7}, "Cl2": {"Vzz_1e21_V_per_m2": 20.2, "asymmetry": 0.56, "Vzz_axis": "towards a neighbouring Sb", "isotope": "35Cl", "quadrupole_coupling_size_MHz": 39.8, "highest_NQR_line_MHz": 20.9}, "Cl3": {"Vzz_1e21_V_per_m2": 24.7, "asymmetry": 0.05, "Vzz_axis": "towards a neighbouring Sb", "isotope": "35Cl", "quadrupole_coupling_size_MHz": 48.8, "highest_NQR_line_MHz": 24.4}}}, "structure": {"cell": {"a": 7.147, "b": 7.251, "c": 7.714, "alpha": 88.02, "beta": 83.32, "gamma": 81.6}, "sites": [["Sb", "1a", 0, 0, 0], ["I", "1g", 0, 0.5, 0.5], ["I", "2i", 0.3345, 0.2688, 0.3292], ["Br", "2i", 0.489, 0.7509, 0.4066], ["Cl", "2i", 0.098, 0.9765, 0.6982], ["Cl", "2i", 0.1539, 0.2788, 0.0061], ["Cl", "2i", 0.2881, 0.8055, 0.0568]], "relaxed_in": "r²SCAN+rVV10", "starting_structure": "a measured one from the Crystallography Open Database"}, "ground_state": {"method": "r²SCAN+rVV10", "program": "dft", "energy_above_hull_meV_per_atom": 0, "magnetic_order": "none"}, "notes_on_the_results": {"notes": ["By Löwdin's projections, Cl1's p orbital along the axis of Vzz holds 1.48 electrons, and the two across it 1.95 each on average; Cl2's p orbital along the axis of Vzz holds 1.56 electrons, and the two across it 1.90 each on average; Cl3's p orbital along the axis of Vzz holds 1.52 electrons, and the two across it 1.94 each on average. These counts move charge from anions to cations, so they compare only between sites with like neighbours, and to about 0.03 electron. In our tests such counts followed large changes of a gradient, but not always those of about 10%.", "Where the asymmetry is near 1, Vzz's sign and axis say little.", "The remaining notes are on the crystal's structure and ground state.", "In our tests on crystals of molecules, so narrow a gap in r²SCAN+rVV10 was typically 25 to 40% narrower than HSE06's, which may itself be too narrow."]}, "run_times": {"this_property": ["r²SCAN+rVV10 single point with electric field gradients (12 atoms, 120 k-points): 13 s on 16 vCPUs (AMD EPYC).", "r²SCAN+rVV10 single point (12 atoms, 120 k-points): 23 s on 16 vCPUs (AMD EPYC).", "Together these used 9.6 vCPU-minutes."]}}